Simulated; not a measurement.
{"formula": "Fr2SeF6", "space_group": "P-3m1", "property": "spin–orbit splittings at the band edges", "method": {"name": "r²SCAN with spin–orbit coupling", "program": "dft", "known_error": "In our tests on 11 semiconductors with no atom heavier than tellurium, r²SCAN's split-off energies were typically 5% under the measured ones (in Carrier and Wei, arXiv:cond-mat/0403409), while its gaps are usually too narrow, and its spin splittings have had only one test against measurement (Sakano et al., arXiv:1205.3005)."}, "notes": ["The bands, and so the gap, were made self-consistent with spin–orbit coupling, with no atom moved.", "The crystal has an inversion, which with time reversal keeps every level twofold, so no band's spins are split.", "The remaining notes are on the crystal's structure and ground state.", "Nearly all the compounds of Fr from which the hull is built are copies of like elements' compounds, so a missing competing phase is likelier than usual.", "The gap of a halide in r²SCAN is typically 25 to 35% too narrow, by our tests."], "structure": {"cell": {"a": 6.404, "c": 5.127}, "sites": [["Fr", "2d", "1/3", "2/3", 0.2982], ["Se", "1a", 0, 0, 0], ["F", "6i", 0.1466, 0.8534, 0.7889]], "relaxed_in": "r²SCAN", "starting_structure": "a guess, made by putting other elements into another crystal's structure, with its cell estimated from like compounds, by learned potentials and a fit to DFT's volumes"}, "values": {"r²SCAN_gap_without_the_coupling_eV": 4.53, "r²SCAN_gap_with_the_coupling_eV": 4.47, "valence_top_at": "K", "conduction_bottom_at": "Γ", "valence_spin_splitting_meV": 0, "valence_spin_splitting_coefficient_α_eV_Å": 0, "conduction_spin_splitting_meV": 0, "conduction_spin_splitting_coefficient_α_eV_Å": 0}, "ground_state": {"method": "r²SCAN", "program": "dft", "energy_above_hull_meV_per_atom": 0, "magnetic_order": "none"}, "notes_on_the_results": {"notes": ["Without the coupling, the conduction edge at Γ has three levels within 712 meV. With it, the second pair of levels there lies 685 meV higher than the first, and the third 888 meV higher. The closest fit to one threefold level has a split-off energy of 379 meV. That doesn't count as a value, since levels so far apart may be unrelated, and fit by chance.", "Without the coupling, the valence edge isn't a threefold level that lies clear of the other bands, so it gets no split-off energy."]}, "run_times": {"this_property": ["r²SCAN+SOC single point with band energies (9 atoms, 60 k-points, with a search for the band edges over many further k-points): 1.8 min on 16 vCPUs (Intel Xeon)."]}}